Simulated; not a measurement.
{"formula": "Nb6Zn7", "space_group": "R-3m", "property": "orbital make-up of the electronic states", "method": {"name": "r²SCAN, with Löwdin's projections of the states", "program": "our DFT code", "known_error": "In our tests on 61 crystals, our DFT code and VASP agreed within 0.05 eV on a centre and 1 point on a share nine times in ten, but another choice of orbitals often changes a share by 10 to 60% of itself, and typically moves a centre by 0.1 eV, or by 0.3 for an early metal's d and 0.7 for a metal's p."}, "notes": ["Our DFT code projects the states on free atoms' orbitals, made orthogonal by Löwdin's method, and our own script averages over energy, so counts and shares are approximate.", "A shell's centre is the mean energy of the middle 80% of its filled states, over all its element's atoms, and its marks are the means around their 10% and 90% points. Its count includes its share of the bonds, so a formally empty shell has one too.", "In our tests against measurement (in arXiv:1505.05245 and arXiv:2007.11150), r²SCAN put the d states of Zn and Cd 1.6 to 3.2 eV too high.", "Energies are from the Fermi level, and states are counted down to −17 eV. A shell may have gaps between its marks, so its centre is a mean and needn't be a level. Weight in a distant band can pull a mark far out, and the centre too.", "Densities of states are of both spins, and are converged to about 5%, except beside narrow peaks and in dips. Those at the Fermi level are averaged over about 0.1 eV, so beside a steep edge they take in its tail.", "The rest of the states lies in shells that aren't named, such as most elements' outer s, or in no orbital, as between the atoms. Most metals' empty p shells aren't projected on, so their neighbours' counts and shares take in part of that weight."], "values": {"filled_shells": {"Nb 4d": {"electrons_per_atom": 4.6, "centre_eV": -1.7, "lower_mark_eV": -4.6, "upper_mark_eV": -0.4}, "Zn 3d": {"electrons_per_atom": 9.9, "centre_eV": -7.29, "lower_mark_eV": -7.9, "upper_mark_eV": -6.8}}, "states_at_the_fermi_level_per_eV_per_atom": 0.35, "mean_states_per_eV_per_atom_in_ranges_from_the_fermi_level": {"−1.5 to 0 eV": 0.88, "−0.3 to 0 eV": 0.71, "0 to 0.3 eV": 0.46, "0 to 1.5 eV": 0.46}, "shares_at_the_fermi_level_percent": {"Nb 4d": 78, "Zn 3d": 2, "the rest": 20}, "states_at_the_fermi_level_per_eV_per_atom_of_its_element": {"Nb 4d": 0.59, "Zn 3d": 0.014}}, "structure": {"cell": {"a": 5.049, "c": 27.27}, "sites": [["Nb", "6c", 0, 0, 0.1648], ["Nb", "6c", 0, 0, 0.3508], ["Nb", "6c", 0, 0, 0.4554], ["Zn", "3a", 0, 0, 0], ["Zn", "18h", 0.1641, 0.8359, 0.7419]], "relaxed_in": "r²SCAN", "starting_structure": "a calculated one from the Materials Project"}, "ground_state": {"method": "r²SCAN", "program": "our DFT code", "energy_above_hull_meV_per_atom": 0, "magnetic_order": "none"}, "notes_on_the_results": {"notes": ["Within 1.5 eV of the Fermi level the density of states, per eV and atom and averaged over about 0.1 eV, is highest (1.12) at −1.15 eV. It stays above half of that from −2.03 to −0.08 eV. Within 1.5 eV of the Fermi level it is lowest (0.29) at +0.65 eV."]}, "run_times": {"this_property": ["Our DFT code, r²SCAN single point with density of states (13 atoms, 8×8×8 k-mesh, 15×15×15 k-mesh for the density of states): 34 s on 16 vCPUs (AMD EPYC)."]}}